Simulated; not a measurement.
{"formula": "IrPtGe", "space_group": "F-43m", "property": "Mössbauer parameters", "of": {"nucleus": "193Ir"}, "method": {"name": "r²SCAN", "program": "dft", "known_error": "In our tests its isomer shifts missed 7 measured ones by 0.12 mm/s on average, of a range of 2.5, but none was in an alloy."}, "notes": ["The parameters are for atoms at rest. They are calculated with harder PAW data than usual. Velocities are for the γ ray of 73 keV.", "The isomer shift is against Ir metal, from the density at the nucleus by a straight line that is fitted to the measured shifts of 7 sites. So few sites make the known error itself unsure, and five of them are complex ions, which we calculated in salts of our own choice.", "The values leave out spin–orbit coupling."], "structure": {"cell": {"a": 5.768}, "sites": [["Ir", "4a", 0, 0, 0], ["Pt", "4b", 0.5, 0.5, 0.5], ["Ge", "4c", 0.25, 0.25, 0.25]], "relaxed_in": "r²SCAN", "starting_structure": "a calculated one from the Open Quantum Materials Database"}, "values": {"sites": {"Ir": {"isomer_shift_mm_per_s": -1.19, "quadrupole_splitting_mm_per_s": 0}}}, "ground_state": {"method": "r²SCAN", "program": "dft", "energy_above_hull_meV_per_atom": 50, "magnetic_order": "none"}, "notes_on_the_results": {"notes": ["By Löwdin's projections, Ir's d orbitals hold 8.15 electrons. These counts move charge from anions to cations, so they compare only between sites with like neighbours, and to about 0.03 electron."]}, "run_times": {"this_property": ["r²SCAN single point with electric field gradients, 2 runs (3 atoms, 800 eV cutoff): 33 s (20×20×20 k-mesh) and 83 s (27×27×27 k-mesh) on 4 vCPUs (AMD EPYC).", "r²SCAN single point (3 atoms, 16×16×16 k-mesh): 10 s on 4 vCPUs (AMD EPYC).", "Together these used 8.4 vCPU-minutes."]}}